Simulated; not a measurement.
{"formula": "HfZrAuN", "space_group": "Cmcm", "property": "Bader charges", "method": {"name": "r²SCAN, with Bader's analysis of the density", "program": "our DFT code", "known_error": "In our tests on over 100 crystals, our DFT code's and VASP's mean charges of an element differed by 0.01 e in the median, and by about 0.3 e at most, in perchlorates, where our DFT code's match a calculation with all the electrons."}, "notes": ["A Bader charge is not an oxidation state: in a salt it's usually smaller, and in an alloy it also counts how the atoms share the space.", "Our own script averages the atoms' charges, and gives any maximum of the density on a bond between two like atoms of a non-metal or metalloid to those atoms.", "Electrons between the atoms, as in an electride, count as an atom's unless the density has a maximum there.", "The values leave out spin–orbit coupling."], "structure": {"cell": {"a": 3.247, "b": 17.19, "c": 4.515}, "sites": [["Hf", "4c", 0, 0.2115, 0.25], ["Zr", "4c", 0, 0.3927, 0.25], ["Au", "4c", 0, 0.0466, 0.25], ["N", "4c", 0, 0.7998, 0.25]], "relaxed_in": "r²SCAN", "starting_structure": "a calculated one from the Open Quantum Materials Database"}, "values": {"mean_charges_e": {"Hf": 1.6, "Zr": 1.72, "Au": -1.31, "N": -2.01}, "mean_basin_volumes_Å3": {"Hf": 13.7, "Zr": 13.7, "Au": 23.7, "N": 12.0}}, "ground_state": {"method": "r²SCAN", "program": "our DFT code", "energy_above_hull_meV_per_atom": 0, "magnetic_order": "none"}, "run_times": {"this_property": ["Our DFT code, r²SCAN single point with Bader charges (8 atoms, 825 k-points): 37 s on 4 vCPUs (AMD EPYC)."]}}